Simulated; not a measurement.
{"formula": "Ca2CrNbO6", "space_group": "I4/m", "property": "band gap", "method": {"name": "HSE06, without phonons or spin–orbit coupling", "program": "dft", "known_error": "In our tests on 44 magnetic insulators of 3d metals, HSE06 missed the measured gap, mostly an edge of absorption, by 0.7 eV on average, and was usually too wide."}, "notes": ["Whether the gap is direct is judged in the zone of the magnetic cell, which is twice as large as the crystal's primitive cell and folds its bands.", "Excitations within a partly filled d shell can absorb light far below this gap.", "The remaining notes are on the crystal's structure and ground state.", "r²SCAN+U can choose the wrong magnetic order, or give one to a crystal that really has none."], "structure": {"cell": {"a": 5.422, "c": 7.849}, "sites": [["Ca", "4d", 0, 0.5, 0.25], ["Cr", "2a", 0, 0, 0], ["Nb", "2b", 0, 0, 0.5], ["O", "4e", 0, 0, 0.2493], ["O", "8h", 0.1882, 0.3115, 0]], "relaxed_in": "r²SCAN+U (U = 1 eV on Cr)", "starting_structure": "a calculated one from the Open Quantum Materials Database"}, "values": {"band_gap_eV": 3.6, "gap_type": "indirect", "least_direct_gap_eV": 3.95, "sizes_of_the_largest_moments_within_atomic_spheres_μB": {"Cr": 2.39}}, "ground_state": {"method": "r²SCAN+U", "program": "dft", "energy_above_hull_meV_per_atom": 27, "band_gap_eV": 2.32, "magnetic_order": "antiferromagnetic"}, "notes_on_the_results": {"notes": ["The remaining notes are on the crystal's structure and ground state.", "The crystal lies 27 meV per atom above another structure of this formula, one from our own calculations in space group P2_1/c."]}, "run_times": {"this_property": ["HSE06 single point with band energies (20 atoms, 32 k-points, bands at 3 k-points, spin-polarised): 27 s on 16 vCPUs (AMD EPYC)."]}}